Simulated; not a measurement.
{"material": "amorphous Nb₀.₇Ga₀.₃O₂.₂ on 4H-SiC", "family": "amorphous insulators on GaN and silicon carbide", "design": {"channel": "4H-SiC", "host": "Nb", "guest": "Ga", "share": 0.3, "nitrogen": 0}, "what": "one periodic stack of amorphous Nb₀.₇Ga₀.₃O₂.₂ and 4H-SiC(0001), with two interfaces", "formula": "Ga9Nb21C120H24O78Si120", "method": "Quenched from the melt with the learned potential PET-MAD, and partly relaxed in r²SCAN with the channel's inner planes held. The barriers use this stack's line-up, HSE06 edges for the channel, and dielectric-dependent PBE0 edges for the vibrating glass. The channel is two mirrored halves, whose backs are capped with hydrogen and face each other across a gap.", "check_against_measurements": {"summary": "Barriers for holes were compared with 18 photoemission values from three groups, mostly of simple oxides on GaN. A change of insulator within one group's values was 0.63 eV off, against 1.03 eV for predicting no change, but among the metal oxides alone it was hardly better than predicting no change. Barriers for electrons failed the same check (1.6 eV off, no better than no change), and oxynitrides, the interface's own dipole and the other properties are unchecked.", "properties": {"barrier for holes": {"bar": "missed, with an error in a change of 0.63 eV, where 0.5 was allowed and predicting no change gives 1.03", "least_change_taken_as_resolved": "0.65 eV"}}, "failed": {"barrier for electrons": "an error in a change of 1.63 eV, against a bar of 0.50 and 1.60 for predicting no change"}}, "known_limit": "Against 12 measured cases on GaN and SiC, ten of this method's conduction edges were within about 0.8 eV, as often high as low. MgO's was about 3 eV too low, and that of an oxide of Al and Ti 1.5 eV too high. So a change in the barrier for electrons between insulators was no better than predicting none.", "caveats": ["By our own rule, a cell is partly crystallised if its cations' strongest Bragg peak is over half a perfect crystal's. Glassy ones have 0.15 to 0.4 of it, and some lie between.", "The hybrid's gaps of these glasses can miss those of real films by about 2 eV either way. Silica's is 9.9 eV against a measured 8.9 (Afanas'ev and Stesmans, 2000), and MgO's barriers on GaN are 2.3 eV for holes and 0.1 for electrons, against a measured 1.2 and 2.8 (Supardan and colleagues, 2019)."], "quench_ps": 13.8, "partly_crystallised": false, "strongest_bragg_peak_of_the_cations": 0.272, "barriers_ev": {"electrons": 0.023, "holes": 2.507}, "r2scan_gap_at_one_k_point_ev": 1.826, "largest_force_left_ev_angstrom": 0.091, "structure_from_learned_potential": {"lattice_angstrom": [[9.228, 5.328, 0.0], [-9.228, 5.328, 0.0], [0.0, 0.0, 47.524]], "sites_fractional": [["Si", 0.0033, 0.5086, 0.5787], ["Si", 0.1664, 0.8361, 0.5758], ["Si", 0.0007, 0.0027, 0.5762], ["Si", 0.1661, 0.3321, 0.5767], ["Si", 0.3311, 0.6671, 0.5758], ["Si", 0.3365, 0.1718, 0.576], ["Si", 0.4999, 0.4993, 0.5759], ["Si", 0.6662, 0.8336, 0.577], ["Si", 0.4951, 0.9977, 0.5807], ["Si", 0.6665, 0.3386, 0.5763], ["Si", 0.8328, 0.6712, 0.5759], ["Si", 0.8332, 0.1707, 0.5774], ["C", 0.1662, 0.669, 0.563], ["C", 0.3349, 0.0027, 0.5642], ["C", 0.1673, 0.1674, 0.5631], ["C", 0.3319, 0.4989, 0.5633], ["C", 0.5006, 0.8363, 0.5643], ["C", 0.5015, 0.3359, 0.5621], ["C", 0.6655, 0.6683, 0.5628], ["C", 0.8323, 0.0026, 0.5639], ["C", 0.664, 0.1668, 0.5656], ["C", 0.8355, 0.5037, 0.5642], ["C", 0.0001, 0.8367, 0.5628], ["C", 0.0001, 0.3382, 0.5646], ["Si", 0.1662, 0.6665, 0.5236], ["Si", 0.3342, 0.0004, 0.5242], ["Si", 0.1669, 0.1667, 0.5236], ["Si", 0.3329, 0.4995, 0.5237], ["Si", 0.5003, 0.8345, 0.5243], ["Si", 0.5003, 0.3339, 0.5232], ["Si", 0.6662, 0.6669, 0.5235], ["Si", 0.8328, 0.0003, 0.5239], ["Si", 0.6655, 0.1658, 0.5247], ["Si", 0.834, 0.5006, 0.5241], ["Si", 0.0, 0.8341, 0.5235], ["Si", 0.0, 0.3347, 0.5243], ["C", 0.1667, 0.5, 0.5105], ["C", 0.3333, 0.8333, 0.5105], ["C", 0.1667, 1.0, 0.5105], ["C", 0.3333, 0.3333, 0.5105], ["C", 0.5, 0.6667, 0.5105], ["C", 0.5, 0.1667, 0.5105], ["C", 0.6667, 0.5, 0.5105], ["C", 0.8333, 0.8333, 0.5105], ["C", 0.6667, 1.0, 0.5105], ["C", 0.8333, 0.3333, 0.5105], ["C", 0.0, 0.6667, 0.5105], ["C", 0.0, 0.1667, 0.5105], ["Si", 0.1667, 0.5, 0.4707], ["Si", 0.3333, 0.8333, 0.4707], ["Si", 0.1667, 1.0, 0.4707], ["Si", 0.3333, 0.3333, 0.4707], ["Si", 0.5, 0.6667, 0.4707], ["Si", 0.5, 0.1667, 0.4707], ["Si", 0.6667, 0.5, 0.4707], ["Si", 0.8333, 0.8333, 0.4707], ["Si", 0.6667, 1.0, 0.4707], ["Si", 0.8333, 0.3333, 0.4707], ["Si", 0.0, 0.6667, 0.4707], ["Si", 0.0, 0.1667, 0.4707], ["C", 0.1667, 0.6667, 0.4574], ["C", 0.3333, 0.0, 0.4574], ["C", 0.1667, 0.1667, 0.4574], ["C", 0.3333, 0.5, 0.4574], ["C", 0.5, 0.8333, 0.4574], ["C", 0.5, 0.3333, 0.4574], ["C", 0.6667, 0.6667, 0.4574], ["C", 0.8333, 0.0, 0.4574], ["C", 0.6667, 0.1667, 0.4574], ["C", 0.8333, 0.5, 0.4574], ["C", 0.0, 0.8333, 0.4574], ["C", 0.0, 0.3333, 0.4574], ["Si", 0.1667, 0.6667, 0.4177], ["Si", 0.3333, 0.0, 0.4177], ["Si", 0.1667, 0.1667, 0.4177], ["Si", 0.3333, 0.5, 0.4177], ["Si", 0.5, 0.8333, 0.4177], ["Si", 0.5, 0.3333, 0.4177], ["Si", 0.6667, 0.6667, 0.4177], ["Si", 0.8333, 0.0, 0.4177], ["Si", 0.6667, 0.1667, 0.4177], ["Si", 0.8333, 0.5, 0.4177], ["Si", 0.0, 0.8333, 0.4177], ["Si", 0.0, 0.3333, 0.4177], ["C", 1.0, 0.5, 0.4046], ["C", 0.1667, 0.8333, 0.4046], ["C", 0.0, 0.0, 0.4046], ["C", 0.1667, 0.3333, 0.4046], ["C", 0.3333, 0.6667, 0.4046], ["C", 0.3333, 0.1667, 0.4046], ["C", 0.5, 0.5, 0.4046], ["C", 0.6667, 0.8333, 0.4046], ["C", 0.5, 1.0, 0.4046], ["C", 0.6667, 0.3333, 0.4046], ["C", 0.8333, 0.6667, 0.4046], ["C", 0.8333, 0.1667, 0.4046], ["Si", 1.0, 0.5, 0.3647], ["Si", 0.1667, 0.8333, 0.3647], ["Si", 0.0, 0.0, 0.3647], ["Si", 0.1667, 0.3333, 0.3647], ["Si", 0.3333, 0.6667, 0.3647], ["Si", 0.3333, 0.1667, 0.3647], ["Si", 0.5, 0.5, 0.3647], ["Si", 0.6667, 0.8333, 0.3647], ["Si", 0.5, 1.0, 0.3647], ["Si", 0.6667, 0.3333, 0.3647], ["Si", 0.8333, 0.6667, 0.3647], ["Si", 0.8333, 0.1667, 0.3647], ["C", 0.1667, 0.6667, 0.3514], ["C", 0.3333, 0.0, 0.3514], ["C", 0.1667, 0.1667, 0.3514], ["C", 0.3333, 0.5, 0.3514], ["C", 0.5, 0.8333, 0.3514], ["C", 0.5, 0.3333, 0.3514], ["C", 0.6667, 0.6667, 0.3514], ["C", 0.8333, 0.0, 0.3514], ["C", 0.6667, 0.1667, 0.3514], ["C", 0.8333, 0.5, 0.3514], ["C", 0.0, 0.8333, 0.3514], ["C", 0.0, 0.3333, 0.3514], ["H", 0.1667, 0.6667, 0.3289], ["H", 0.3333, 0.0, 0.3289], ["H", 0.1667, 0.1667, 0.3289], ["H", 0.3333, 0.5, 0.3289], ["H", 0.5, 0.8333, 0.3289], ["H", 0.5, 0.3333, 0.3289], ["H", 0.6667, 0.6667, 0.3289], ["H", 0.8333, 0.0, 0.3289], ["H", 0.6667, 0.1667, 0.3289], ["H", 0.8333, 0.5, 0.3289], ["H", 0.0, 0.8333, 0.3289], ["H", 0.0, 0.3333, 0.3289], ["Si", 0.0009, 0.5047, 0.0004], ["Si", 0.1648, 0.8344, 0.0008], ["Si", 0.0001, 0.0031, 0.9995], ["Si", 0.163, 0.3314, 0.0001], ["Si", 0.334, 0.6651, 0.9999], ["Si", 0.3289, 0.1634, 0.0003], ["Si", 0.5018, 0.4995, 0.0003], ["Si", 0.6659, 0.8339, 0.0016], ["Si", 0.4925, 0.9931, 0.9983], ["Si", 0.6673, 0.3331, 0.9991], ["Si", 0.8328, 0.6659, 0.9999], ["Si", 0.8309, 0.1689, 0.9995], ["C", 0.1679, 0.6686, 0.0134], ["C", 0.3315, 0.999, 0.0135], ["C", 0.1651, 0.167, 0.0138], ["C", 0.3329, 0.4974, 0.0124], ["C", 0.4991, 0.8326, 0.0136], ["C", 0.4994, 0.3313, 0.0124], ["C", 0.6669, 0.6668, 0.0134], ["C", 0.8335, 0.0029, 0.0128], ["C", 0.6618, 0.1637, 0.0117], ["C", 0.8316, 0.4995, 0.0135], ["C", 0.9973, 0.8342, 0.0129], ["C", 0.998, 0.3351, 0.013], ["Si", 0.167, 0.6672, 0.053], ["Si", 0.3332, 0.9997, 0.0529], ["Si", 0.1663, 0.1666, 0.0531], ["Si", 0.3332, 0.4994, 0.0526], ["Si", 0.4996, 0.8335, 0.053], ["Si", 0.5, 0.3328, 0.0526], ["Si", 0.6668, 0.6666, 0.0531], ["Si", 0.8337, 0.001, 0.0528], ["Si", 0.6656, 0.166, 0.0523], ["Si", 0.8329, 0.4998, 0.053], ["Si", 0.9995, 0.8336, 0.0528], ["Si", 0.9995, 0.3337, 0.0528], ["C", 0.1667, 0.5, 0.0661], ["C", 0.3333, 0.8333, 0.0661], ["C", 0.1667, 1.0, 0.0661], ["C", 0.3333, 0.3333, 0.0661], ["C", 0.5, 0.6667, 0.0661], ["C", 0.5, 0.1667, 0.0661], ["C", 0.6667, 0.5, 0.0661], ["C", 0.8333, 0.8333, 0.0661], ["C", 0.6667, 1.0, 0.0661], ["C", 0.8333, 0.3333, 0.0661], ["C", 0.0, 0.6667, 0.0661], ["C", 0.0, 0.1667, 0.0661], ["Si", 0.1667, 0.5, 0.106], ["Si", 0.3333, 0.8333, 0.106], ["Si", 0.1667, 1.0, 0.106], ["Si", 0.3333, 0.3333, 0.106], ["Si", 0.5, 0.6667, 0.106], ["Si", 0.5, 0.1667, 0.106], ["Si", 0.6667, 0.5, 0.106], ["Si", 0.8333, 0.8333, 0.106], ["Si", 0.6667, 1.0, 0.106], ["Si", 0.8333, 0.3333, 0.106], ["Si", 0.0, 0.6667, 0.106], ["Si", 0.0, 0.1667, 0.106], ["C", 0.1667, 0.6667, 0.1192], ["C", 0.3333, 0.0, 0.1192], ["C", 0.1667, 0.1667, 0.1192], ["C", 0.3333, 0.5, 0.1192], ["C", 0.5, 0.8333, 0.1192], ["C", 0.5, 0.3333, 0.1192], ["C", 0.6667, 0.6667, 0.1192], ["C", 0.8333, 0.0, 0.1192], ["C", 0.6667, 0.1667, 0.1192], ["C", 0.8333, 0.5, 0.1192], ["C", 0.0, 0.8333, 0.1192], ["C", 0.0, 0.3333, 0.1192], ["Si", 0.1667, 0.6667, 0.159], ["Si", 0.3333, 0.0, 0.159], ["Si", 0.1667, 0.1667, 0.159], ["Si", 0.3333, 0.5, 0.159], ["Si", 0.5, 0.8333, 0.159], ["Si", 0.5, 0.3333, 0.159], ["Si", 0.6667, 0.6667, 0.159], ["Si", 0.8333, 0.0, 0.159], ["Si", 0.6667, 0.1667, 0.159], ["Si", 0.8333, 0.5, 0.159], ["Si", 0.0, 0.8333, 0.159], ["Si", 0.0, 0.3333, 0.159], ["C", 1.0, 0.5, 0.1721], ["C", 0.1667, 0.8333, 0.1721], ["C", 0.0, 0.0, 0.1721], ["C", 0.1667, 0.3333, 0.1721], ["C", 0.3333, 0.6667, 0.1721], ["C", 0.3333, 0.1667, 0.1721], ["C", 0.5, 0.5, 0.1721], ["C", 0.6667, 0.8333, 0.1721], ["C", 0.5, 1.0, 0.1721], ["C", 0.6667, 0.3333, 0.1721], ["C", 0.8333, 0.6667, 0.1721], ["C", 0.8333, 0.1667, 0.1721], ["Si", 1.0, 0.5, 0.2119], ["Si", 0.1667, 0.8333, 0.2119], ["Si", 0.0, 0.0, 0.2119], ["Si", 0.1667, 0.3333, 0.2119], ["Si", 0.3333, 0.6667, 0.2119], ["Si", 0.3333, 0.1667, 0.2119], ["Si", 0.5, 0.5, 0.2119], ["Si", 0.6667, 0.8333, 0.2119], ["Si", 0.5, 1.0, 0.2119], ["Si", 0.6667, 0.3333, 0.2119], ["Si", 0.8333, 0.6667, 0.2119], ["Si", 0.8333, 0.1667, 0.2119], ["C", 0.1667, 0.6667, 0.2252], ["C", 0.3333, 0.0, 0.2252], ["C", 0.1667, 0.1667, 0.2252], ["C", 0.3333, 0.5, 0.2252], ["C", 0.5, 0.8333, 0.2252], ["C", 0.5, 0.3333, 0.2252], ["C", 0.6667, 0.6667, 0.2252], ["C", 0.8333, 0.0, 0.2252], ["C", 0.6667, 0.1667, 0.2252], ["C", 0.8333, 0.5, 0.2252], ["C", 0.0, 0.8333, 0.2252], ["C", 0.0, 0.3333, 0.2252], ["H", 0.1667, 0.6667, 0.2477], ["H", 0.3333, 0.0, 0.2477], ["H", 0.1667, 0.1667, 0.2477], ["H", 0.3333, 0.5, 0.2477], ["H", 0.5, 0.8333, 0.2477], ["H", 0.5, 0.3333, 0.2477], ["H", 0.6667, 0.6667, 0.2477], ["H", 0.8333, 0.0, 0.2477], ["H", 0.6667, 0.1667, 0.2477], ["H", 0.8333, 0.5, 0.2477], ["H", 0.0, 0.8333, 0.2477], ["H", 0.0, 0.3333, 0.2477], ["O", 0.963, 0.3172, 0.9204], ["O", 0.5326, 0.9844, 0.8282], ["O", 0.8976, 0.8356, 0.8237], ["Ga", 0.2311, 0.2141, 0.7936], ["Nb", 0.0582, 0.6527, 0.7148], ["Nb", 0.8492, 0.8227, 0.6396], ["O", 0.8538, 0.931, 0.7264], ["O", 0.0017, 0.8026, 0.6537], ["Ga", 0.5678, 0.2843, 0.7781], ["Ga", 0.3716, 0.807, 0.9421], ["Nb", 0.0666, 0.9961, 0.7317], ["O", 0.8774, 0.5912, 0.7998], ["O", 0.34, 0.6617, 0.9662], ["O", 0.0276, 0.8384, 0.9222], ["O", 0.7112, 0.7383, 0.7707], ["O", 0.5194, 0.4026, 0.6668], ["O", 0.3347, 0.0552, 0.9133], ["O", 0.3322, 0.6639, 0.6096], ["O", 0.607, 0.5424, 0.8231], ["Nb", 0.4353, 0.9929, 0.6581], ["Nb", 0.5145, 0.2047, 0.8924], ["O", 0.0594, 0.3037, 0.6658], ["O", 0.8359, 0.6891, 0.6098], ["Ga", 0.797, 0.3062, 0.9373], ["Ga", 0.1467, 0.3393, 0.7004], ["Nb", 0.5073, 0.2791, 0.6379], ["O", 0.8465, 0.1782, 0.6126], ["O", 0.5293, 0.5038, 0.9659], ["O", 0.2607, 0.7584, 0.7317], ["O", 0.6821, 0.6703, 0.9165], ["O", 0.6706, 0.8344, 0.9669], ["O", 0.5094, 0.73, 0.8069], ["Nb", 0.3713, 0.0128, 0.822], ["Nb", 0.6825, 0.842, 0.9282], ["Nb", 0.183, 0.0222, 0.9366], ["O", 0.1491, 0.3051, 0.6109], ["O", 0.463, 0.9897, 0.6986], ["O", 0.5076, 0.742, 0.7064], ["Nb", 0.9915, 0.1792, 0.6357], ["Ga", 0.3279, 0.6226, 0.7262], ["O", 0.4728, 0.9726, 0.9643], ["O", 0.8319, 0.6562, 0.9651], ["O", 0.1563, 0.8382, 0.966], ["O", 0.1599, 0.8277, 0.6097], ["O", 0.0561, 0.8288, 0.7118], ["O", 0.4433, 0.6185, 0.7551], ["O", 0.3464, 0.4476, 0.707], ["O", 0.0078, 0.0182, 0.9649], ["O", 0.6073, 0.4677, 0.7691], ["Nb", 0.5195, 0.5631, 0.6861], ["O", 0.521, 0.3554, 0.9164], ["O", 0.8964, 0.589, 0.8526], ["O", 0.2716, 0.028, 0.7388], ["O", 0.5162, 0.8334, 0.9166], ["O", 0.3557, 0.1967, 0.6099], ["O", 0.6746, 0.3037, 0.8096], ["Nb", 0.4203, 0.9883, 0.7381], ["O", 0.6633, 0.6318, 0.7165], ["O", 0.0031, 0.5244, 0.9662], ["O", 0.8393, 0.0141, 0.9185], ["O", 0.3091, 0.1454, 0.9662], ["O", 0.4186, 0.6082, 0.66], ["O", 0.1399, 0.1547, 0.9183], ["O", 0.9035, 0.574, 0.739], ["Nb", 0.5748, 0.9137, 0.7944], ["O", 0.6628, 0.8176, 0.6121], ["O", 0.1326, 0.4898, 0.7183], ["O", 0.6566, 0.3521, 0.6104], ["Nb", 0.6591, 0.5095, 0.9379], ["O", 0.6795, 0.344, 0.964], ["O", 0.5799, 0.9122, 0.752], ["O", 0.9821, 0.8544, 0.7678], ["O", 0.6022, 0.1894, 0.655], ["O", 0.3347, 0.0843, 0.6566], ["Nb", 0.5086, 0.5621, 0.7877], ["O", 0.4045, 0.095, 0.8583], ["O", 0.0102, 0.5883, 0.6775], ["O", 0.4811, 0.9885, 0.6152], ["O", 0.5646, 0.1743, 0.749], ["O", 0.088, 0.1106, 0.8189], ["O", 0.6983, 0.7019, 0.6615], ["O", 0.4998, 0.5001, 0.6103], ["Nb", 0.6618, 0.7927, 0.7341], ["O", 0.9912, 0.0062, 0.6108], ["O", 0.3809, 0.1712, 0.798], ["O", 0.1405, 0.3159, 0.9659], ["Ga", 0.993, 0.7304, 0.8263], ["O", 0.1142, 0.1563, 0.71], ["O", 0.3283, 0.4073, 0.7949], ["Nb", 0.0055, 0.1917, 0.9378], ["Ga", 0.8311, 0.646, 0.7666], ["O", 0.6527, 0.1846, 0.9108], ["O", 0.7827, 0.011, 0.7962], ["Nb", 0.0215, 0.669, 0.9372], ["O", 0.8934, 0.0058, 0.6571], ["O", 0.0941, 0.1187, 0.7657], ["O", 0.8335, 0.1793, 0.9647], ["O", 0.1885, 0.8547, 0.8259], ["O", 0.015, 0.5347, 0.6134], ["O", 0.4082, 0.9429, 0.7828], ["O", 0.8371, 0.5044, 0.9226], ["Ga", 0.4839, 0.6536, 0.6249], ["Nb", 0.7223, 0.465, 0.8331], ["O", 0.6286, 0.3547, 0.8663], ["Nb", 0.0912, 0.6946, 0.641], ["Nb", 0.939, 0.9696, 0.7964], ["O", 0.2743, 0.7879, 0.6573], ["O", 0.1955, 0.7095, 0.9223]]}, "structure_after_r2scan": {"lattice_angstrom": [[9.228, 5.328, 0.0], [-9.228, 5.328, 0.0], [0.0, 0.0, 47.524]], "sites_fractional": [["Si", 0.0038, 0.5062, 0.5781], ["Si", 0.1677, 0.8341, 0.5756], ["Si", 0.0024, 0.0009, 0.5758], ["Si", 0.1671, 0.3308, 0.5765], ["Si", 0.3318, 0.6651, 0.5758], ["Si", 0.3377, 0.1697, 0.5761], ["Si", 0.5004, 0.4982, 0.5756], ["Si", 0.6673, 0.8313, 0.5771], ["Si", 0.4968, 0.9959, 0.5801], ["Si", 0.6675, 0.3366, 0.576], ["Si", 0.8335, 0.6693, 0.5752], ["Si", 0.8347, 0.1688, 0.5775], ["C", 0.1672, 0.6676, 0.5629], ["C", 0.3355, 0.0009, 0.5642], ["C", 0.1689, 0.1663, 0.5632], ["C", 0.3321, 0.4977, 0.5631], ["C", 0.5014, 0.8342, 0.5644], ["C", 0.502, 0.3342, 0.5623], ["C", 0.6665, 0.6668, 0.5625], ["C", 0.8336, 0.0009, 0.5642], ["C", 0.6656, 0.1654, 0.5656], ["C", 0.8359, 0.5018, 0.564], ["C", 0.0017, 0.8352, 0.5628], ["C", 0.0008, 0.3363, 0.5646], ["Si", 0.1664, 0.6663, 0.5236], ["Si", 0.3342, 0.0001, 0.5241], ["Si", 0.1673, 0.1665, 0.5236], ["Si", 0.3328, 0.4991, 0.5236], ["Si", 0.5005, 0.834, 0.5243], ["Si", 0.5003, 0.3335, 0.5233], ["Si", 0.6663, 0.6666, 0.5234], ["Si", 0.8328, 0.9999, 0.524], ["Si", 0.6659, 0.1656, 0.5246], ["Si", 0.834, 0.5002, 0.5239], ["Si", 0.0004, 0.834, 0.5234], ["Si", 0.0001, 0.3344, 0.5242], ["C", 0.1667, 0.5, 0.5105], ["C", 0.3333, 0.8333, 0.5105], ["C", 0.1667, 1.0, 0.5105], ["C", 0.3333, 0.3333, 0.5105], ["C", 0.5, 0.6667, 0.5105], ["C", 0.5, 0.1667, 0.5105], ["C", 0.6667, 0.5, 0.5105], ["C", 0.8333, 0.8333, 0.5105], ["C", 0.6667, 1.0, 0.5105], ["C", 0.8333, 0.3333, 0.5105], ["C", 0.0, 0.6667, 0.5105], ["C", 0.0, 0.1667, 0.5105], ["Si", 0.1667, 0.5, 0.4707], ["Si", 0.3333, 0.8333, 0.4707], ["Si", 0.1667, 1.0, 0.4707], ["Si", 0.3333, 0.3333, 0.4707], ["Si", 0.5, 0.6667, 0.4707], ["Si", 0.5, 0.1667, 0.4707], ["Si", 0.6667, 0.5, 0.4707], ["Si", 0.8333, 0.8333, 0.4707], ["Si", 0.6667, 1.0, 0.4707], ["Si", 0.8333, 0.3333, 0.4707], ["Si", 0.0, 0.6667, 0.4707], ["Si", 0.0, 0.1667, 0.4707], ["C", 0.1667, 0.6667, 0.4574], ["C", 0.3333, 0.0, 0.4574], ["C", 0.1667, 0.1667, 0.4574], ["C", 0.3333, 0.5, 0.4574], ["C", 0.5, 0.8333, 0.4574], ["C", 0.5, 0.3333, 0.4574], ["C", 0.6667, 0.6667, 0.4574], ["C", 0.8333, 0.0, 0.4574], ["C", 0.6667, 0.1667, 0.4574], ["C", 0.8333, 0.5, 0.4574], ["C", 0.0, 0.8333, 0.4574], ["C", 0.0, 0.3333, 0.4574], ["Si", 0.1667, 0.6667, 0.4177], ["Si", 0.3333, 0.0, 0.4177], ["Si", 0.1667, 0.1667, 0.4177], ["Si", 0.3333, 0.5, 0.4177], ["Si", 0.5, 0.8333, 0.4177], ["Si", 0.5, 0.3333, 0.4177], ["Si", 0.6667, 0.6667, 0.4177], ["Si", 0.8333, 0.0, 0.4177], ["Si", 0.6667, 0.1667, 0.4177], ["Si", 0.8333, 0.5, 0.4177], ["Si", 0.0, 0.8333, 0.4177], ["Si", 0.0, 0.3333, 0.4177], ["C", 1.0, 0.5, 0.4046], ["C", 0.1667, 0.8333, 0.4046], ["C", 0.0, 0.0, 0.4046], ["C", 0.1667, 0.3333, 0.4046], ["C", 0.3333, 0.6667, 0.4046], ["C", 0.3333, 0.1667, 0.4046], ["C", 0.5, 0.5, 0.4046], ["C", 0.6667, 0.8333, 0.4046], ["C", 0.5, 1.0, 0.4046], ["C", 0.6667, 0.3333, 0.4046], ["C", 0.8333, 0.6667, 0.4046], ["C", 0.8333, 0.1667, 0.4046], ["Si", 1.0, 0.5, 0.3647], ["Si", 0.1667, 0.8333, 0.3647], ["Si", 0.0, 0.0, 0.3647], ["Si", 0.1667, 0.3333, 0.3647], ["Si", 0.3333, 0.6667, 0.3647], ["Si", 0.3333, 0.1667, 0.3647], ["Si", 0.5, 0.5, 0.3647], ["Si", 0.6667, 0.8333, 0.3647], ["Si", 0.5, 1.0, 0.3647], ["Si", 0.6667, 0.3333, 0.3647], ["Si", 0.8333, 0.6667, 0.3647], ["Si", 0.8333, 0.1667, 0.3647], ["C", 0.1667, 0.6667, 0.3514], ["C", 0.3333, 0.0, 0.3514], ["C", 0.1667, 0.1667, 0.3514], ["C", 0.3333, 0.5, 0.3514], ["C", 0.5, 0.8333, 0.3514], ["C", 0.5, 0.3333, 0.3514], ["C", 0.6667, 0.6667, 0.3514], ["C", 0.8333, 0.0, 0.3514], ["C", 0.6667, 0.1667, 0.3514], ["C", 0.8333, 0.5, 0.3514], ["C", 0.0, 0.8333, 0.3514], ["C", 0.0, 0.3333, 0.3514], ["H", 0.1667, 0.6667, 0.3289], ["H", 0.3333, 0.0, 0.3289], ["H", 0.1667, 0.1667, 0.3289], ["H", 0.3333, 0.5, 0.3289], ["H", 0.5, 0.8333, 0.3289], ["H", 0.5, 0.3333, 0.3289], ["H", 0.6667, 0.6667, 0.3289], ["H", 0.8333, 0.0, 0.3289], ["H", 0.6667, 0.1667, 0.3289], ["H", 0.8333, 0.5, 0.3289], ["H", 0.0, 0.8333, 0.3289], ["H", 0.0, 0.3333, 0.3289], ["Si", 0.0002, 0.5028, 0.0004], ["Si", 0.1647, 0.8338, 0.001], ["Si", 0.9999, 0.0021, 0.9997], ["Si", 0.1632, 0.3306, 0.0002], ["Si", 0.334, 0.6644, 0.9998], ["Si", 0.3288, 0.1626, 0.0006], ["Si", 0.501, 0.4982, 0.0003], ["Si", 0.6655, 0.8329, 0.0014], ["Si", 0.4925, 0.9924, 0.9984], ["Si", 0.6672, 0.3325, 0.9995], ["Si", 0.8324, 0.6646, 0.9998], ["Si", 0.8313, 0.1679, 0.9998], ["C", 0.1676, 0.6677, 0.0132], ["C", 0.3316, 0.9984, 0.0135], ["C", 0.1652, 0.1663, 0.0138], ["C", 0.3327, 0.4967, 0.0124], ["C", 0.4991, 0.8318, 0.0135], ["C", 0.4991, 0.3304, 0.0125], ["C", 0.6665, 0.666, 0.0132], ["C", 0.8331, 0.0015, 0.0127], ["C", 0.6621, 0.1631, 0.0117], ["C", 0.8318, 0.4988, 0.0136], ["C", 0.9971, 0.8332, 0.0129], ["C", 0.9984, 0.3344, 0.0131], ["Si", 0.1669, 0.667, 0.0529], ["Si", 0.3332, 0.9995, 0.053], ["Si", 0.1663, 0.1665, 0.0531], ["Si", 0.3332, 0.4992, 0.0527], ["Si", 0.4997, 0.8333, 0.0529], ["Si", 0.4998, 0.3325, 0.0527], ["Si", 0.6667, 0.6664, 0.053], ["Si", 0.8336, 0.0006, 0.0528], ["Si", 0.6655, 0.1657, 0.0523], ["Si", 0.833, 0.4997, 0.053], ["Si", 0.9992, 0.8333, 0.0528], ["Si", 0.9996, 0.3336, 0.0529], ["C", 0.1667, 0.5, 0.0661], ["C", 0.3333, 0.8333, 0.0661], ["C", 0.1667, 1.0, 0.0661], ["C", 0.3333, 0.3333, 0.0661], ["C", 0.5, 0.6667, 0.0661], ["C", 0.5, 0.1667, 0.0661], ["C", 0.6667, 0.5, 0.0661], ["C", 0.8333, 0.8333, 0.0661], ["C", 0.6667, 1.0, 0.0661], ["C", 0.8333, 0.3333, 0.0661], ["C", 0.0, 0.6667, 0.0661], ["C", 0.0, 0.1667, 0.0661], ["Si", 0.1667, 0.5, 0.106], ["Si", 0.3333, 0.8333, 0.106], ["Si", 0.1667, 1.0, 0.106], ["Si", 0.3333, 0.3333, 0.106], ["Si", 0.5, 0.6667, 0.106], ["Si", 0.5, 0.1667, 0.106], ["Si", 0.6667, 0.5, 0.106], ["Si", 0.8333, 0.8333, 0.106], ["Si", 0.6667, 1.0, 0.106], ["Si", 0.8333, 0.3333, 0.106], ["Si", 0.0, 0.6667, 0.106], ["Si", 0.0, 0.1667, 0.106], ["C", 0.1667, 0.6667, 0.1192], ["C", 0.3333, 0.0, 0.1192], ["C", 0.1667, 0.1667, 0.1192], ["C", 0.3333, 0.5, 0.1192], ["C", 0.5, 0.8333, 0.1192], ["C", 0.5, 0.3333, 0.1192], ["C", 0.6667, 0.6667, 0.1192], ["C", 0.8333, 0.0, 0.1192], ["C", 0.6667, 0.1667, 0.1192], ["C", 0.8333, 0.5, 0.1192], ["C", 0.0, 0.8333, 0.1192], ["C", 0.0, 0.3333, 0.1192], ["Si", 0.1667, 0.6667, 0.159], ["Si", 0.3333, 0.0, 0.159], ["Si", 0.1667, 0.1667, 0.159], ["Si", 0.3333, 0.5, 0.159], ["Si", 0.5, 0.8333, 0.159], ["Si", 0.5, 0.3333, 0.159], ["Si", 0.6667, 0.6667, 0.159], ["Si", 0.8333, 0.0, 0.159], ["Si", 0.6667, 0.1667, 0.159], ["Si", 0.8333, 0.5, 0.159], ["Si", 0.0, 0.8333, 0.159], ["Si", 0.0, 0.3333, 0.159], ["C", 1.0, 0.5, 0.1721], ["C", 0.1667, 0.8333, 0.1721], ["C", 0.0, 0.0, 0.1721], ["C", 0.1667, 0.3333, 0.1721], ["C", 0.3333, 0.6667, 0.1721], ["C", 0.3333, 0.1667, 0.1721], ["C", 0.5, 0.5, 0.1721], ["C", 0.6667, 0.8333, 0.1721], ["C", 0.5, 1.0, 0.1721], ["C", 0.6667, 0.3333, 0.1721], ["C", 0.8333, 0.6667, 0.1721], ["C", 0.8333, 0.1667, 0.1721], ["Si", 1.0, 0.5, 0.2119], ["Si", 0.1667, 0.8333, 0.2119], ["Si", 0.0, 0.0, 0.2119], ["Si", 0.1667, 0.3333, 0.2119], ["Si", 0.3333, 0.6667, 0.2119], ["Si", 0.3333, 0.1667, 0.2119], ["Si", 0.5, 0.5, 0.2119], ["Si", 0.6667, 0.8333, 0.2119], ["Si", 0.5, 1.0, 0.2119], ["Si", 0.6667, 0.3333, 0.2119], ["Si", 0.8333, 0.6667, 0.2119], ["Si", 0.8333, 0.1667, 0.2119], ["C", 0.1667, 0.6667, 0.2252], ["C", 0.3333, 0.0, 0.2252], ["C", 0.1667, 0.1667, 0.2252], ["C", 0.3333, 0.5, 0.2252], ["C", 0.5, 0.8333, 0.2252], ["C", 0.5, 0.3333, 0.2252], ["C", 0.6667, 0.6667, 0.2252], ["C", 0.8333, 0.0, 0.2252], ["C", 0.6667, 0.1667, 0.2252], ["C", 0.8333, 0.5, 0.2252], ["C", 0.0, 0.8333, 0.2252], ["C", 0.0, 0.3333, 0.2252], ["H", 0.1667, 0.6667, 0.2477], ["H", 0.3333, 0.0, 0.2477], ["H", 0.1667, 0.1667, 0.2477], ["H", 0.3333, 0.5, 0.2477], ["H", 0.5, 0.8333, 0.2477], ["H", 0.5, 0.3333, 0.2477], ["H", 0.6667, 0.6667, 0.2477], ["H", 0.8333, 0.0, 0.2477], ["H", 0.6667, 0.1667, 0.2477], ["H", 0.8333, 0.5, 0.2477], ["H", 0.0, 0.8333, 0.2477], ["H", 0.0, 0.3333, 0.2477], ["O", 0.9664, 0.3152, 0.9205], ["O", 0.5527, 0.9436, 0.8315], ["O", 0.9307, 0.8029, 0.8259], ["Ga", 0.259, 0.1906, 0.7987], ["Nb", 0.0803, 0.6313, 0.7148], ["Nb", 0.8543, 0.8151, 0.6393], ["O", 0.8777, 0.8963, 0.7308], ["O", 0.0046, 0.7892, 0.6542], ["Ga", 0.5716, 0.2292, 0.7801], ["Ga", 0.3715, 0.8064, 0.9424], ["Nb", 0.0912, 0.9762, 0.7347], ["O", 0.9062, 0.5581, 0.8011], ["O", 0.3401, 0.6602, 0.9661], ["O", 0.025, 0.8353, 0.9224], ["O", 0.7279, 0.6737, 0.7698], ["O", 0.5167, 0.3879, 0.6651], ["O", 0.3359, 0.0454, 0.9148], ["O", 0.3309, 0.6592, 0.6098], ["O", 0.6356, 0.5102, 0.8211], ["Nb", 0.4458, 0.9809, 0.658], ["Nb", 0.5188, 0.1875, 0.8942], ["O", 0.067, 0.2802, 0.6669], ["O", 0.8383, 0.6866, 0.6092], ["Ga", 0.8069, 0.3114, 0.9391], ["Ga", 0.1564, 0.3149, 0.7011], ["Nb", 0.5119, 0.263, 0.6377], ["O", 0.8492, 0.1732, 0.6128], ["O", 0.5254, 0.4974, 0.9657], ["O", 0.2842, 0.7346, 0.7329], ["O", 0.679, 0.6646, 0.9172], ["O", 0.67, 0.8328, 0.9666], ["O", 0.5362, 0.6988, 0.8066], ["Nb", 0.3925, 0.9709, 0.8256], ["Nb", 0.6813, 0.839, 0.928], ["Nb", 0.1828, 0.0185, 0.9376], ["O", 0.1492, 0.303, 0.6108], ["O", 0.4768, 0.9708, 0.6989], ["O", 0.5273, 0.719, 0.7093], ["Nb", 0.9942, 0.1689, 0.6348], ["Ga", 0.3442, 0.5932, 0.7276], ["O", 0.4719, 0.9713, 0.9645], ["O", 0.8317, 0.6537, 0.965], ["O", 0.156, 0.8379, 0.9661], ["O", 0.1629, 0.8237, 0.6099], ["O", 0.0862, 0.8142, 0.7142], ["O", 0.4577, 0.5806, 0.7559], ["O", 0.3554, 0.43, 0.7057], ["O", 0.0082, 0.0165, 0.965], ["O", 0.5561, 0.383, 0.7691], ["Nb", 0.5306, 0.5535, 0.6847], ["O", 0.5258, 0.3488, 0.9155], ["O", 0.9133, 0.5449, 0.8543], ["O", 0.3005, 0.0077, 0.7413], ["O", 0.5153, 0.8326, 0.9166], ["O", 0.3576, 0.1883, 0.6103], ["O", 0.694, 0.2686, 0.8101], ["Nb", 0.4407, 0.958, 0.7382], ["O", 0.6799, 0.6052, 0.7138], ["O", 0.9984, 0.5169, 0.966], ["O", 0.8409, 0.0108, 0.9191], ["O", 0.3097, 0.1446, 0.9664], ["O", 0.4342, 0.6154, 0.6608], ["O", 0.1424, 0.1511, 0.9186], ["O", 0.9272, 0.5537, 0.7395], ["Nb", 0.5994, 0.8824, 0.7963], ["O", 0.6642, 0.8141, 0.6122], ["O", 0.1449, 0.4684, 0.7191], ["O", 0.6597, 0.3469, 0.6104], ["Nb", 0.6553, 0.5023, 0.9382], ["O", 0.6796, 0.3438, 0.9643], ["O", 0.6037, 0.8743, 0.7548], ["O", 0.0169, 0.8358, 0.771], ["O", 0.6108, 0.1781, 0.6552], ["O", 0.3419, 0.0687, 0.6571], ["Nb", 0.5163, 0.5138, 0.7879], ["O", 0.4229, 0.06, 0.8612], ["O", 0.029, 0.5781, 0.6777], ["O", 0.4845, 0.9867, 0.6148], ["O", 0.5937, 0.1349, 0.7508], ["O", 0.1129, 0.0862, 0.8238], ["O", 0.7045, 0.6871, 0.6607], ["O", 0.4989, 0.4987, 0.6099], ["Nb", 0.6823, 0.7526, 0.7363], ["O", 0.9968, 0.0028, 0.6108], ["O", 0.3943, 0.1293, 0.8026], ["O", 0.1425, 0.3145, 0.9659], ["Ga", 0.0171, 0.6896, 0.8293], ["O", 0.1298, 0.1359, 0.7134], ["O", 0.3359, 0.382, 0.8018], ["Nb", 0.0083, 0.1893, 0.938], ["Ga", 0.8834, 0.6362, 0.7691], ["O", 0.6592, 0.1791, 0.9136], ["O", 0.8094, 0.9734, 0.7988], ["Nb", 0.0183, 0.6668, 0.9373], ["O", 0.887, 0.9925, 0.6565], ["O", 0.1251, 0.0955, 0.77], ["O", 0.8363, 0.1787, 0.9649], ["O", 0.2123, 0.8093, 0.8293], ["O", 0.0156, 0.5305, 0.6131], ["O", 0.435, 0.9163, 0.7857], ["O", 0.8366, 0.5009, 0.9226], ["Ga", 0.4843, 0.6505, 0.6246], ["Nb", 0.7399, 0.4274, 0.8339], ["O", 0.6293, 0.3271, 0.8661], ["Nb", 0.0992, 0.689, 0.6402], ["Nb", 0.9723, 0.9467, 0.8007], ["O", 0.2836, 0.7809, 0.6567], ["O", 0.1929, 0.7065, 0.9231]]}, "definitions": "The barrier for holes is the channel's valence edge less the insulator's, and that for electrons is the insulator's conduction edge less the channel's. By our own rule, the glass's valence edge passes over one filled level for every 20 anions, which in oxides usually puts it 0.2 to 0.7 eV under the highest, and with nitrogen can put it further. Its conduction edge passes over up to as many empty levels that are spread over fewer than ten atoms.", "run_times": ["r²SCAN and HSE06 on the channel's crystal (8 atoms): 8 s on 16 vCPUs (Intel Xeon).", "melt, quench and vibrations of the glass with PET-MAD, 6 runs (96 atoms): 2,056 to 3,158 s each on 4 vCPUs (AMD EPYC).", "r²SCAN relaxation of the glass in the DFT code, 6 runs (96 atoms): 209 to 588 s each on 16 vCPUs (AMD EPYC, Intel Xeon).", "levels of the glass in the DFT code, once with HSE06 and twice with dielectric-dependent PBE0, 6 runs (96 atoms): 271 to 577 s each on 16 vCPUs (AMD EPYC, Intel Xeon).", "melt and quench of the insulator on the channel with PET-MAD, 10 runs (276 atoms): 643 to 1,804 s each on 16 vCPUs (AMD EPYC, Intel Xeon).", "r²SCAN relaxation of the stack in the DFT code, 10 runs (372 atoms): 258 to 443 s each on 16 vCPUs (AMD EPYC, Intel Xeon)."]}